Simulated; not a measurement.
{"formula": "Ca3AsN", "space_group": "Pnma", "property": "band gap", "method": {"name": "HSE06, without phonons or spin–orbit coupling, but for the values that name the coupling", "program": "dft", "known_error": "In our tests on 150 semiconductors to which it gave 1 to 4 eV, HSE06 missed the measured gap by 0.3 eV on average, and was up to about 1 eV too narrow in ionic ones."}, "values": {"band_gap_eV": 1.7, "gap_type": "direct", "valence_top_at": "Γ", "conduction_bottom_at": "Γ", "least_direct_gap_eV": 1.7, "band_gap_with_spin_orbit_eV": 1.68}, "structure": {"cell": {"a": 6.699, "b": 9.502, "c": 6.701}, "sites": [["Ca", "4c", 0.0062, 0.25, 0.0396], ["Ca", "8d", 0.2186, 0.0204, 0.7186], ["As", "4c", 0.4835, 0.25, -0.0018], ["N", "4a", 0, 0, 0]], "relaxed_in": "r²SCAN", "starting_structure": "a measured one from the Crystallography Open Database"}, "ground_state": {"method": "r²SCAN", "program": "dft", "energy_above_hull_meV_per_atom": 0, "band_gap_eV": 1.26, "magnetic_order": "none"}, "notes_on_the_results": {"notes": ["The gap with spin–orbit coupling is HSE06's, less the 0.02 eV that the coupling takes from the gap in r²SCAN on this structure."]}, "run_times": {"this_property": ["HSE06 single point (20 atoms, 32 k-points): 76 s on 32 vCPUs (Intel Xeon).", "r²SCAN+SOC single point with band energies (20 atoms, 24 k-points, with a search for the band edges): 7.5 min on 16 vCPUs (Intel Xeon).", "Together these used 2.7 vCPU-hours.", "Of these, the runs added for a study of the band edges with spin–orbit coupling used 2.0 vCPU-hours."]}}